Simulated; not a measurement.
{"formula": "Sc2TaCo3", "space_group": "Cmmm", "property": "orbital make-up of the electronic states", "method": {"name": "r²SCAN, with Löwdin's projections of the states", "program": "our DFT code", "known_error": "In our tests on 61 crystals, our DFT code and VASP agreed within 0.05 eV on a centre and 1 point on a share nine times in ten, but another choice of orbitals often changes a share by 10 to 60% of itself, and typically moves a centre by 0.1 eV, or by 0.3 for an early metal's d and 0.7 for a metal's p."}, "notes": ["Our DFT code projects the states on free atoms' orbitals, made orthogonal by Löwdin's method, and our own script averages over energy, so counts and shares are approximate.", "A shell's centre is the mean energy of the middle 80% of its filled states, over all its element's atoms, and its marks are the means around their 10% and 90% points. Its count includes its share of the bonds, so a formally empty shell has one too.", "Energies are from the Fermi level, and states are counted down to −12 eV, or −17 for Sc 3d and Ta 5d. A shell may have gaps between its marks, so its centre is a mean and needn't be a level. Weight in a distant band can pull a mark far out, and the centre too.", "Densities of states are of both spins, and are converged to about 5%, except beside narrow peaks and in dips. Those at the Fermi level are averaged over about 0.1 eV, so beside a steep edge they take in its tail.", "The rest of the states lies in shells that aren't named, such as most elements' outer s, or in no orbital, as between the atoms. Most metals' empty p shells aren't projected on, so their neighbours' counts and shares take in part of that weight.", "The d shell of Sc is wide enough to take in part of the neighbours' states, so its weight in the filled states and at the Fermi level can be too high.", "These states are calculated without spin–orbit coupling, which would split Ta 5d.", "The remaining notes are on the crystal's structure and ground state.", "r²SCAN can give a metal moments that are too large, or that the real one lacks, and can choose the wrong order."], "structure": {"cell": {"a": 4.413, "b": 13.314, "c": 3.093}, "sites": [["Sc", "4i", 0, 0.3319, 0], ["Ta", "2a", 0, 0, 0], ["Co", "2c", 0.5, 0, 0.5], ["Co", "4j", 0, 0.155, 0.5]], "relaxed_in": "r²SCAN", "starting_structure": "a calculated one from the Alexandria database"}, "values": {"filled_shells": {"Sc 3d": {"electrons_per_atom": 2.0, "centre_eV": -2.04, "lower_mark_eV": -4.0, "upper_mark_eV": -0.7}, "Ta 5d": {"electrons_per_atom": 4.1, "centre_eV": -2.76, "lower_mark_eV": -4.3, "upper_mark_eV": -0.8}, "Co 3d": {"electrons_per_atom": 7.8, "centre_eV": -2.22, "lower_mark_eV": -3.6, "upper_mark_eV": -1.1}}, "states_at_the_fermi_level_per_eV_per_atom": 0.33, "mean_states_per_eV_per_atom_in_ranges_from_the_fermi_level": {"−1.5 to 0 eV": 1.01, "−0.3 to 0 eV": 0.39, "0 to 0.3 eV": 0.38, "0 to 1.5 eV": 0.79}, "shares_at_the_fermi_level_percent": {"Ta 5d": 24, "Sc 3d": 24, "Co 3d": 21, "the rest": 31}, "states_at_the_fermi_level_per_eV_per_atom_of_its_element": {"Sc 3d": 0.24, "Ta 5d": 0.48, "Co 3d": 0.14}}, "ground_state": {"method": "r²SCAN", "program": "our DFT code", "energy_above_hull_meV_per_atom": 0, "magnetic_order": "ferromagnetic"}, "notes_on_the_results": {"notes": ["Within 1.5 eV of the Fermi level the density of states, per eV and atom and averaged over about 0.1 eV, is highest (1.97) at −1.25 eV. Within 1.5 eV of the Fermi level it is lowest (0.32) at +0.05 eV."]}, "run_times": {"this_property": ["Our DFT code, r²SCAN single point with density of states (6 atoms, 891 k-points, 5,376-point k-mesh for the density of states, spin-polarised): 71 s on 16 vCPUs (AMD EPYC)."]}}